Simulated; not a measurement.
{"material": "amorphous Si₇₀Sr₃₀ oxynitride with 67% N", "nominal_atomic_percent": {"N": 37.53, "O": 18.48, "Si": 30.79, "Sr": 13.2}, "how_its_cells_were_made": "The learned potential PET-MAD-S 1.6 cooled 6 melts of about 100 atoms (starting temperature 3800 to 4300 K) at 84 to 95 K/ps, with its pressure corrected to DFT's, to 45% of their starting temperature, and then to 300 K in a few ps. VASP, in r²SCAN+rVV10 without spin, then relaxed each glass's atoms and volume at 0 K. Springs kept the hot anions from pairing. So fast a quench leaves more disorder than a real glass has, and the composition may really crystallise or unmix.", "cells": 6, "density": {"method": "The volume that VASP's r²SCAN+rVV10 gave after the learned potential's quench.", "known_error": "It was 4% from the measured density (root mean square) in 45 oxide glasses and dense films.", "g_per_cm3": 3.41}, "thermal_conductivity": {"method": "Calculated by the harmonic theory of Allen and Feldman, in r²SCAN+rVV10 without spin, by our plane-wave PAW DFT code. That relaxed each cell's atoms again at its volume, to 0.003 eV/Å, and found its force constants by perturbation theory, at 500 eV and Γ. They were interpolated to 4×4×4 wavevectors, with the long-ranged forces of the Born charges. A mode's diffusivity sums its couplings to the others by the heat flux, and we gave that sum's delta function a Gaussian's standard deviation of 1.4 to 1.5 meV, which is four spacings of the lower half of the modes. The modes have Bose–Einstein statistics, and the structure is frozen at every temperature. Anharmonicity, the long free paths of sound waves, any electrons' heat and a film's interfaces are left out.", "known_error": "It usually reads low, and it failed its check on films. For about 55 bulk oxide glasses at room temperature, it gave a median 0.8 of the measured value, and 0.65 to 1.1 for eight in ten. About a quarter of those were measured as diffusivities, which we multiplied by our own heat capacities. For 19 oxide and nitride films the median was 0.8 too, but that range was 0.5 to 1.6, and it predicted the changes between one laboratory's films no better than assuming none. In–Zn and In–Ga–Zn oxides read 0.45 to 0.75, and no oxide of Hf or Zr could be checked. Other temperatures are nearly unchecked, and the cold values can be much lower still, as Si₃N₄'s was at 100 K.", "numerical_tests": "In tests on three to fourteen oxide cells each, other k-points, a higher cutoff or HSE06 moved the value at 300 K by under 2%. Twice the atoms moved Al₂O₃'s by 2%, and SiO₂'s by −1 ± 8%. VASP's force constants, with our own sum, agreed within 3% in two cells.", "cautions": ["Some of these results are doubtful; see the notes after them."], "at_300_k_w_per_m_k": 0.745, "its_standard_error_over_the_cells": 0.02, "by_cell_at_300_k_w_per_m_k": {"1": 0.738, "2": 0.742, "3": 0.759, "4": 0.817, "5": 0.682, "6": 0.734}, "thermal_diffusivity_at_300_k_mm2_per_s": 0.394, "by_temperature_w_per_m_k": {"100 K": 0.347, "150 K": 0.495, "200 K": 0.604, "250 K": 0.684, "300 K": 0.745, "400 K": 0.828, "500 K": 0.878, "600 K": 0.911}, "notes_on_the_results": {"cautions": ["In cell 5, some interpolated modes away from Γ are imaginary, and are left out."]}}, "minimum_thermal_conductivity": {"method": "Cahill and Pohl's formula, for comparison, with the speeds of sound from Voigt's averages of VASP's r²SCAN+rVV10 elastic constants. For those a learned potential proposed how the ions follow a strain.", "known_error": "For about 75 oxides and nitrides, the value at 300 K was a median 1.0 times the measured one, and 0.7 to 1.6 for eight in ten. Such cells' Young's moduli average about a fifth under the measured ones, so the speeds are probably a tenth low.", "longitudinal_and_transverse_speeds_km_per_s": [6.33, 3.55], "at_300_k_w_per_m_k": 1.1, "at_high_temperature_w_per_m_k": 1.3}, "thermodynamics": {"method": "Our harmonic sums over the same r²SCAN+rVV10 modes of our DFT code, at constant volume.", "known_error": "They weren't checked against measurements. They leave out anharmonicity, expansion, the glass transition and the configurational entropy.", "heat_capacity_j_per_g_k": {"100 K": 0.207, "150 K": 0.317, "200 K": 0.41, "250 K": 0.489, "300 K": 0.554, "400 K": 0.65, "500 K": 0.712, "600 K": 0.753}, "vibrational_entropy_at_300_k_j_per_k_and_mole_of_atoms": 15.6, "zero_point_energy_mev_per_atom": 93.8}, "vibrations": {"method": "Our sums over the same harmonic r²SCAN+rVV10 modes and Allen–Feldman diffusivities of our DFT code, with the cells pooled. A participation ratio is 1 where all atoms share a mode's energy equally.", "known_error": "They weren't checked against measurements. In four cells of various glasses, VASP's wavenumbers agreed within about 5 cm⁻¹ (root mean square). So small a cell describes the lowest band poorly, and overstates a localised mode's participation ratio.", "columns": ["per cent of the modes", "their mean diffusivity in mm²/s", "per cent of the conductivity at 300 K", "their mean participation ratio at Γ", "per cent of the infrared intensity at Γ, by the Born charges of every cell"], "by_wavenumber_per_cm": {"0 to 100": [7.3, 0.576, 16.7, 0.11, 0.9], "100 to 200": [13.5, 0.478, 24.7, 0.26, 3.0], "200 to 300": [11.7, 0.466, 19.4, 0.45, 2.1], "300 to 400": [12.4, 0.397, 15.7, 0.43, 3.5], "400 to 500": [11.4, 0.348, 11.0, 0.41, 7.2], "500 to 600": [7.1, 0.255, 4.3, 0.33, 5.1], "600 to 700": [7.1, 0.199, 2.7, 0.27, 7.4], "700 to 800": [7.0, 0.174, 1.8, 0.24, 13.3], "800 to 900": [7.4, 0.183, 1.6, 0.2, 20.7], "900 to 1000": [6.8, 0.206, 1.3, 0.16, 17.9], "1000 to 1100": [4.7, 0.187, 0.6, 0.11, 10.8], "1100 to 1200": [2.9, 0.138, 0.2, 0.06, 5.9], "1200 to 1300": [0.7, 0.103, 0.0, 0.03, 2.0]}}, "dielectric_response": {"method": "Perturbation theory in r²SCAN+rVV10 by our DFT code, on a shifted 2×2×2 mesh, with the ions' part from the harmonic modes at Γ. One soft mode can dominate that part in a cell, so these are medians over every cell.", "known_error": "These weren't themselves checked against measurements. In 356 oxide cells both constants were a median 2% above those of a method in VASP, whose static constant erred by about 25% against measured oxides. That one was 1.6 to 1.8 times too high for five of nine films with much La or Zr, and only 0.4 to 0.6 of the four highest measured constants, those of Nb₂O₅, SrTa₂O₆, LaLuO₃ and a bismuth borate.", "electronic_dielectric_constant": 3.52, "static_dielectric_constant": 10.5, "mean_born_charges_e": {"N": -2.34, "O": -2.01, "Si": 2.99, "Sr": 2.48}}, "run_times": ["r²SCAN+rVV10 relaxation, perturbation theory with a field and Allen–Feldman sums in our DFT code, 6 runs (96 to 102 atoms): 389 to 627 s each on 16 vCPUs (AMD EPYC)."]}